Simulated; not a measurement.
{"compound": "Mo(C5H5)(allyl)(CO)2", "formula": "C10H10MoO2", "g_per_mol": 258.1, "ligands_with_charges_guessed_from_their_bond_lengths": {"C5H5": "c1cc[cH-]c1, bound by 5 C in the start", "allyl": "C=C[CH2-], bound by 3 C in the start", "CO": "[C-]#[O+], bound by 1 C in the start"}, "crystal": "This packing is hypothetical. The start is the measured structure of Cr(C5H5)(allyl)(CO)2 (at 193 K, Norman et al., 2005, doi:10.1021/om050415z; COD 4075999), with its Cr replaced by Mo. A real crystal of the compound, if there is one, may pack or join in another way, which would probably make it less volatile. Some of its sites were disordered, and only one of each was kept. As it's used here, it's in P2_1/c and is made of molecules, with 8 C10H10MoO2 in a primitive cell.", "method": "Plane-wave PAW DFT in VASP 6.6.1, at 520 eV, without spin–orbit coupling. rev-vdW-DF2 relaxed the crystal, with its cell and in its starting symmetry unless a mode at Γ proved clearly unstable, and the free molecule. r²SCAN-D4, r²SCAN+rVV10 and, in all but the dearest crystals, PBE0-D4 are single points on those structures. The compound is taken to stay this crystal and to evaporate whole: melting, other crystal forms, the loss of a ligand and decomposition weren't calculated, so a value doesn't show that it can be sublimed. Each molecule is in a cube that keeps it over 9 Å from its images, with a dipole correction. The crystal's k-mesh is 2×2×2 for its energies, in a primitive cell of 12.0×12.5×13.3 Å, and repeats over at least 10.5 Å for its relaxation. PBE0's exact exchange is cut off at 7 Å in both phases. No larger or smaller molecule was tried in the vapour. Every method shares rev-vdW-DF2's harmonic vibrations. The crystal has no thermal expansion or disorder, which overstates the entropy of sublimation and the pressure. The gas is ideal, with one conformer and any mirror image. Above its melting point the real pressure is the liquid's, which is lower. The vibrations come from finite differences, of 0.007 Å in the gas and 0.007 Å in the crystal, in a cell of 184 atoms at one k-point, with Phonopy and no dipole–dipole correction. Imaginary modes count as real, and none as under 8 cm⁻¹. By our own approximation, each group that can turn has a weak further spring, so that its entropy tends to a free rotor's and doesn't grow without limit.", "known_errors": ["In a check against measurements, rev-vdW-DF2 met our marks for enthalpies and temperatures, but missed our mark for changes between like compounds. They're mostly halides, carbonyls, cyclopentadienyls and β-diketonates, with no amide or alkoxide. Some vibrations, single points and gases' shapes were redone after its first scores.", "On 69 measured crystals the enthalpy's mean error was 13% in rev-vdW-DF2, 13% in r²SCAN-D4, 19% in r²SCAN+rVV10 and 11% in PBE0-D4, with biases of +8%, +3%, +17% and +3%. Part of that is the measurements', as two of one compound differ by 13% on average, in the 39 that have several. In rev-vdW-DF2 the change between 92 like pairs was off by 14 kJ/mol (81% of its mean size), with the right sign in 40 of the 53 changes of 10 kJ/mol or more.", "On 29, the kelvins at which a measured pressure is reached were off by 8%, 12%, 8% and 12%, in that order of methods, and the pressures by a mean 1.0, 1.6, 1.0 and 1.7 powers of ten. For the 16 metal-organics, hypothetical packings included, log10 of the calculated pressure over the measured one averaged +1.2, +1.9, +0.1 and +2.4, and 9 M(acac)3's entropies of sublimation were 12 to 20% too high, which r²SCAN+rVV10's high enthalpies offset.", "Hypothetical packings were off by 24% in 25 enthalpies and 15% in 6 temperatures, in rev-vdW-DF2. The worst temperature, ZrBr4's, was off by -44%.", "A second DFT program, our DFT code, repeated 44 early crystals' static energies on the same structures. It differed by a mean 1.5% in r²SCAN+rVV10, but was always lower in rev-vdW-DF2: by 4 to 7% for compounds with carbon, and by up to 18% for halides.", "In small crystals, 680 eV (six tested) or finer grids (five) moved the static energies by 0.6% at most. Another 3 Å on the least vacuum and the mesh's least repeat (eleven) moved them by up to 0.3%, or 2% in SbI3. A larger cell for the vibrations moved six crystals' entropies by up to 1.6%, and their lowest optical modes by up to 7%, but in 39 whose first cell had forces of over 0.04 eV/Å it moved the entropy by up to 6%, and in 17 of those a low mode by 10 to 58%. ", "For a random 30 early molecules of over 35 atoms, a longer search of the gas's shapes, from another seed, gained at most 0.6 kJ/mol (0.3% of the static energy). "], "spin": {"net_unpaired_electrons": "0", "about": "No other spin of the crystal's own molecule was calculated."}, "sublimation": [{"change": "Mo(C5H5)(allyl)(CO)2, crystal → Mo(C5H5)(allyl)(CO)2, gas", "static_energy_kJ_per_mol": {"rev-vdW-DF2": 95.2, "r²SCAN-D4": 87.0, "r²SCAN+rVV10": 99.0, "PBE0-D4": 85.3, "range": "13.7 kJ/mol, 15% of their mean size"}, "enthalpy_at_298_K_kJ_per_mol": {"rev-vdW-DF2": 89.6, "r²SCAN-D4": 81.4, "r²SCAN+rVV10": 93.4, "PBE0-D4": 79.7, "range": "13.7 kJ/mol, 16% of their mean size"}, "entropy_at_298_K_and_1_bar_J_per_mol_K": 199, "zero_point_change_kJ_per_mol": -3.4}], "vapour_pressure_over_the_crystal": {"°C": [25, 75, 125], "log10_Pa": {"r²SCAN-D4": [1.1, 3.2, 4.7], "r²SCAN+rVV10": [-1.0, 1.4, 3.1], "PBE0-D4": [1.4, 3.4, 4.9]}, "K_at_which_it_is_133_Pa_(1_Torr)": {"rev-vdW-DF2": 353, "r²SCAN-D4": 321, "r²SCAN+rVV10": 368, "PBE0-D4": 314, "range": "54 K, 16% of their mean size"}}, "parts_of_the_first_static_energy_kJ_per_mol": {"parting_the_rigid_molecules_in_rev-vdW-DF2": 98.4, "their_relaxing_in_the_gas_in_rev-vdW-DF2": -3.2, "the_D4_term_of_r²SCAN-D4": 50.0, "the_D4_term_of_PBE0-D4": 84.5}, "in_rev-vdW-DF2": {"mean_bonds_Å": {"relaxed_crystal": {"Mo–C": 2.257}, "gas": {"Mo–C": 2.263}}, "crystal": {"density_g_per_cm3": 1.815, "short_contacts_between_molecules_Å": {"O···H": 2.28, "C···H": 2.55, "C···C": 3.17, "Mo···C": 4.35}, "lowest_optical_modes_at_Γ_cm-1": "11 13 18 23 24 25 30 32 34 38 38 40", "space_group": "P2_1/c", "hall_symbol": "-P 2ybc", "cell_Å_and_degrees": [12.029, 13.28, 12.526, 90.0, 109.183, 90.0], "fractional_sites": "Mo 0.9667 0.9790 0.7310; Mo 0.4985 0.6634 0.7558; O 0.8760 0.1090 0.8933; O 0.8191 0.1245 0.5412; O 0.3213 0.8116 0.8061; O 0.6842 0.8172 0.9004; C 0.9108 0.0625 0.8304; C 0.8751 0.0711 0.6148; C 0.0951 0.0625 0.6557; C 0.1288 0.0590 0.8595; C 0.1537 0.0207 0.7640; C 0.9281 0.8323 0.8172; C 0.0345 0.8130 0.7944; C 0.8363 0.8464 0.7110; C 0.0095 0.8150 0.6749; C 0.8873 0.8352 0.6231; C 0.3903 0.7544 0.7920; C 0.6141 0.7579 0.8480; C 0.4003 0.5669 0.8525; C 0.6158 0.5727 0.9137; C 0.5088 0.5227 0.8557; C 0.3814 0.6742 0.5655; C 0.4115 0.5707 0.5859; C 0.4880 0.7294 0.5826; C 0.5362 0.5614 0.6149; C 0.5839 0.6592 0.6127; H 0.1058 0.0259 0.5815; H 0.0764 0.1431 0.6475; H 0.1118 0.1393 0.8648; H 0.1655 0.0205 0.9407; H 0.2058 0.9520 0.7714; H 0.9178 0.8353 0.9003; H 0.1206 0.7999 0.8569; H 0.7439 0.8598 0.6999; H 0.0734 0.8034 0.6312; H 0.8405 0.8389 0.5327; H 0.3933 0.6067 0.9261; H 0.3182 0.5329 0.7990; H 0.6977 0.5415 0.9080; H 0.6237 0.6140 0.9913; H 0.5096 0.4577 0.8021; H 0.2932 0.7060 0.5414; H 0.3507 0.5089 0.5818; H 0.4944 0.8102 0.5719; H 0.5859 0.4914 0.6350; H 0.6763 0.6767 0.6287"}, "gas": {"Mo(C5H5)(allyl)(CO)2": {"search": "The learned potential OrbMol-v2 relaxed 24 shaken starts, with any groups turned, and no other isomer tried. DFT relaxed the shape that it has in the crystal's start, and the potential's lowest. They ended within 0.3 kJ/mol. One ring was then turned halfway to its next atom and it was relaxed again, which gained under 0.3 kJ/mol, if anything.", "ligand_atoms_at_bonding_distance": "Mo has 10 C", "dipole_D": 4.75, "symmetry_within_0.3_Å": {"symmetry_number": 1}, "lowest_modes_cm-1": "32 69 83 93 107 132 146 310 329 330 355 375", "structure_Å": "Mo -0.025 -0.014 -0.062; O -1.047 2.686 1.116; O -1.768 -1.105 2.282; C -0.682 1.666 0.662; C -1.130 -0.691 1.388; C -1.754 -1.274 -1.006; C -1.318 1.022 -1.712; C -1.173 -0.372 -1.933; C 2.190 0.777 -0.118; C 2.050 -0.027 -1.283; C 2.020 -0.069 1.024; C 1.795 -1.367 -0.871; C 1.776 -1.398 0.551; H -1.559 -2.344 -1.115; H -2.712 -1.026 -0.545; H -2.250 1.404 -1.292; H -0.787 1.719 -2.364; H -0.501 -0.739 -2.714; H 2.408 1.842 -0.098; H 2.122 0.323 -2.311; H 2.100 0.236 2.064; H 1.639 -2.219 -1.529; H 1.625 -2.279 1.170"}}}, "run_times": ["r²SCAN single point on a molecule, to choose its spin, in VASP (23 atoms): 63 s on 16 vCPUs (AMD EPYC).", "rev-vdW-DF2 relaxation of a crystal and its cell in VASP (184 atoms): 4,061 s on 16 vCPUs (AMD EPYC).", "rev-vdW-DF2 force constants of a crystal by finite differences in VASP, 6 runs (184 atoms): 4,644 to 7,778 s each on 16 vCPUs (AMD EPYC, Intel Xeon).", "phonons and free energies from the force constants, in Phonopy (184 atoms): 14 s on 4 vCPUs (Intel Xeon).", "single points on a crystal, up to r²SCAN+rVV10, in VASP (184 atoms): 2,080 s on 16 vCPUs (AMD EPYC).", "single points on a crystal, up to PBE0, in VASP (184 atoms): 18,591 s on 32 vCPUs (AMD EPYC).", "rev-vdW-DF2 single point on a molecule in its crystal's shape, in VASP, 2 runs (23 atoms): 86 to 87 s each on 16 vCPUs (AMD EPYC, Intel Xeon).", "a search of a molecule's shapes, with the learned potential OrbMol-v2 (23 atoms): 79 s on 8 vCPUs (AMD EPYC).", "rev-vdW-DF2 relaxation of a molecule in VASP, 3 runs (23 atoms): 521 to 999 s each on 16 vCPUs (AMD EPYC, Intel Xeon).", "rev-vdW-DF2 force constants of a molecule by finite differences in VASP, 2 runs (23 atoms): 1,333 to 1,375 s each on 16 vCPUs (AMD EPYC, Intel Xeon).", "single points on a molecule, up to r²SCAN+rVV10, in VASP (23 atoms): 253 s on 16 vCPUs (AMD EPYC).", "single points on a molecule, up to PBE0, in VASP (23 atoms): 220 s on 16 vCPUs (AMD EPYC)."]}